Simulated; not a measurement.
{"formula": "YRuGa", "space_group": "Pnma", "property": "optical response and colour of a metal", "method": {"name": "r²SCAN", "program": "dft", "known_error": "In our tests on 21 metals, its reflectance near 633 nm missed the measured one by 4 percentage points in the median, but by 19 to 28 in copper, TiN and AuAl₂, and in an earlier test by 38 in VN."}, "notes": ["The spectrum is that of independent particles, without local fields or spin–orbit coupling. The free electrons' damping isn't calculated, but taken as 0.1 eV. The transitions between bands are smeared by 0.1 eV, and their lifetimes, which would smooth peaks and dips, are left out.", "A reflectance is a flat surface's at normal incidence, and the colour is that of its mirror reflection in daylight. They and ε are means over polarisations. The film is free-standing and has that mean ε, and the sunlight is AM1.5G. The sphere is far smaller than the wavelength, and a value for a range is a mean over photon energy.", "The lowest plasmon is taken as the first energy at which ε₁ rises through zero with an ε₂ under 2, or under 5 if that zero is sharp. The strongest peak of energy loss can lie far higher. Over 8 eV ε₁ often grazes zero, so the plasmon can be many eV wide, and another zero could have counted. Its energy hasn't been tested against measurement."], "structure": {"cell": {"a": 7.171, "b": 4.477, "c": 7.084}, "sites": [["Y", "4c", 0.0191, 0.25, 0.1962], ["Ru", "4c", 0.3403, 0.25, 0.9358], ["Ga", "4c", 0.1955, 0.25, 0.6041]], "relaxed_in": "r²SCAN", "starting_structure": "a calculated one from the Open Quantum Materials Database"}, "values": {"unscreened_plasma_energy_of_free_electrons_eV": 3.2, "least_unscreened_plasma_energy_over_polarisations_eV": 2.56, "polarisation_of_plasmon_and_onset": "along c", "lowest_plasmon_eV": 16.06, "interband_onset_eV": null, "reflectance_percent": {"450 nm": 51, "550 nm": 50, "633 nm": 56, "650 nm": 57}, "permittivity_at_633_nm": {"ε1": -1.9, "ε2": 20}, "interband_ε2": {"0.5 eV": 65, "0.75 eV": 38, "1 eV": 29, "1.25 eV": 28, "1.5 eV": 28, "2 eV": 20, "3 eV": 14, "5 eV": 7.3}, "plasmonic_quality_−ε1/ε2_at_633_nm": 0.09, "colour_CIELAB": {"L*": 77, "a*": 4, "b*": 1, "C*": 5}, "sunlight_absorbed_by_an_opaque_piece_percent": 43, "daylight_through_a_10_nm_film_percent": 25, "width_of_hyperbolic_range_eV": 0.0, "absorption_of_a_small_sphere_in_water_um2_per_um3": {"400 to 700 nm": 16, "700 to 1350 nm": 5.0}, "mean_interband_ε2_from_800_to_2500_nm": 35}, "ground_state": {"method": "r²SCAN", "program": "dft", "energy_above_hull_meV_per_atom": 0, "magnetic_order": "none"}, "notes_on_the_results": {"notes": ["The free electrons' plasma energy is 3.20 eV (2.6 along a, 3.3 along b and 3.6 along c). The plasmon is given for light polarised along c, where the crystal conducts best. That polarisation's ε₁ first rises through zero at 1.01 eV, but with an ε₂ of 28 that is too damped to count as a plasmon. The lowest zero that is sharp, or has little loss, is the plasmon at 16.06 eV.", "For light polarised along c, the ε₂ of the transitions between bands is already over 1 at 0.3 eV, the lowest energy that is looked at, so no onset is given. A clear window, in which it stays under 1 just above the plasmon, is looked for only where the plasmon lies under 5 eV.", "At 633 nm, by axis, ε is −4.9 + 14i along a, 0.92 + 24i along b and −1.7 + 23i along c.", "The absorption of a small sphere of it in water has no strong, clear peak between 0.5 and 5 eV, but rises to 63 μm² per μm³ by 5 eV. The sphere's plasmon needs ε₁ near −3.5 and a small ε₂.", "From 2.26 eV to 3.42 eV, ε₁ is negative for one polarisation and positive for another, and that is the widest of several such stretches. But to count as hyperbolic it has to be larger in size than ε₂ in both, and no such range is 0.05 eV wide. Within that stretch it comes nearest at 2.76 eV, where ε is 3.3 + 13i along a, −3.5 + 15i along b and −3.3 + 17i along c."]}, "run_times": {"this_property": ["r²SCAN single point with independent-particle optics (12 atoms, 240 k-points, 60-point k-mesh for the optics, 189 bands, k·p interpolation between the k-points): 1.8 min on 4 vCPUs (AMD EPYC)."]}}